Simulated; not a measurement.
{"formula": "BiCu2O2(AsO4)", "space_group": "Pnma", "property": "refractive index and optical absorption", "method": {"name": "r²SCAN by independent particles, moved to HSE06's gap, without excitons, local fields, phonons or spin–orbit coupling", "program": "dft", "known_error": "We have no test on magnets, and in our tests on 54 other crystals with direct gaps over 1.2 eV, it missed the refractive index measured below the gap by 3% on average."}, "notes": ["The onsets share the error of HSE06's gap. In our tests on nine magnetic oxides of copper, HSE06's gap was always wider than the measured one, by 1.4 eV on average.", "The remaining notes are on the crystal's structure and ground state.", "r²SCAN binds monovalent Cu in oxides too weakly against divalent Cu and the metal, by about 0.1 eV for each Cu atom in our test against measurement. So it makes Cu₂O unstable against CuO and Cu, though the real one is stable.", "r²SCAN can choose the wrong magnetic order, or give one to a crystal that really has none."], "caution": "Some of these results are doubtful; see the notes after them.", "structure": {"cell": {"a": 12.181, "b": 5.248, "c": 7.774}, "sites": [["Bi", "4c", 0.0572, 0.25, 0.148], ["Cu", "4c", 0.1328, 0.25, 0.7252], ["Cu", "4c", 0.3034, 0.25, 0.4589], ["As", "4c", 0.3732, 0.25, 0.9828], ["O", "4c", 0.3775, 0.25, 0.7681], ["O", "4c", 0.4979, 0.25, 0.0714], ["O", "8d", 0.0894, 0.502, 0.8921], ["O", "8d", 0.2001, 0.0064, 0.5617]], "relaxed_in": "r²SCAN", "starting_structure": "a calculated one from the Materials Project"}, "values": {"refractive_index_at_long_wavelengths": 2.08, "electronic_permittivity": 4.31, "refractive_index_at_589_nm": 2.14, "refractive_index_at_589_nm_by_polarisation": {"along a": 2.08, "along b": 2.22, "along c": 2.12}, "birefringence_at_long_wavelengths": 0.109, "birefringence_at_589_nm": 0.137, "abbe_number": 21, "onset_of_direct_absorption_at_1_per_μm_eV": 3.6, "onset_above_band_gap_eV": 0.01, "onset_of_direct_absorption_at_10_per_μm_eV": 4.07, "direct_absorption_at_589_nm_per_μm": 0, "efficiency_of_an_ideal_solar_cell_0.5_μm_thick_by_direct_absorption_percent": 0.9}, "ground_state": {"method": "r²SCAN", "program": "dft", "energy_above_hull_meV_per_atom": 18, "magnetic_order": "antiferromagnetic"}, "notes_on_the_results": {"notes": ["Every transition is moved up by 2.30 eV, which makes the least direct gap 3.59 eV, as in HSE06. That is also its band gap.", "The transition across r²SCAN's least direct gap is weak: its Kane energy 2|p|²/m is 0.06 eV, as a mean over polarisations (0.00 along a, 0.02 along b and 0.14 along c). That is summed over the 2 transitions within about 0.03 eV of the lowest. The first transition at that point whose mean Kane energy is 1 eV or more lies 2.97 eV higher.", "Some polarisation reaches 1 per μm at 3.59 eV, and at 3.77 eV all of them do, a spread of 0.18 eV. By axis, it is first reached at 3.72 eV along a, 3.66 eV along b and 3.59 eV along c.", "Up to 11 eV, the mean ε₂, smoothed, has peaks of 4.6 at 4.2 eV, 2.2 at 5.5 eV, 5.1 at 7.3 eV and 5.3 at 8.5 eV.", "The shift exceeds the gap that it corrects, so the strength of the absorption near the edge is uncertain. Where that absorption is strong, the index is uncertain too, even at long wavelengths. In a magnet one shift for all transitions is crude, and those within an ion's own shell, which colour many such crystals, are missing. Its magnetic order, with its orbitals, has less symmetry than the given structure, and so adds to any difference between polarisations. Domains, or warmth, would average that part out. Local fields, which are strong in a molecule or a molecular ion, would lower the index most along its bonds, and can halve the birefringence. If p, d or f levels of Bi form a band edge, spin–orbit coupling mixes them, which can brighten a weak or forbidden transition, though not one that parity forbids, and can shrink the spread between polarisations.", "The order of its spins splits polarisations that the given structure makes alike, so the spread of the onsets is unsure, and the birefringence may owe something to that order.", "The remaining notes are on the crystal's structure and ground state.", "In its magnetic order, a distortion shifts atoms by up to 0.02 Å, which is averaged out in the structure that is given.", "Without a U, the gap in r²SCAN of a compound with moments on an open d shell can be several times too narrow."]}, "run_times": {"this_property": ["HSE06 single point (80 atoms, 4 k-points, spin-polarised): 83 s on 32 vCPUs (AMD EPYC).", "r²SCAN single point with independent-particle optics (80 atoms, 48 k-points, 220 empty bands, spin-polarised): 1.7 h on 32 vCPUs (AMD EPYC).", "r²SCAN single point with independent-particle optics (80 atoms, 48 k-points, 1 k-point for the optics, 99 empty bands, spin-polarised): 7.5 min on 16 vCPUs (AMD EPYC).", "Together these used 57 vCPU-hours."]}}